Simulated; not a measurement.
{"formula": "SmCrS3", "space_group": "Pnma", "property": "orbital make-up of the electronic states", "method": {"name": "r²SCAN, with Löwdin's projections of the states", "program": "our DFT code", "known_error": "In our tests on 61 crystals, our DFT code and VASP agreed within 0.05 eV on a centre and 1 point on a share nine times in ten, but another choice of orbitals often changes a share by 10 to 60% of itself, and typically moves a centre by 0.1 eV, or by 0.3 for an early metal's d and 0.7 for a metal's p."}, "notes": ["Our DFT code projects the states on free atoms' orbitals, made orthogonal by Löwdin's method, and our own script averages over energy, so counts and shares are approximate.", "A shell's centre is the mean energy of the middle 80% of its filled states, over all its element's atoms, and its marks are the means around their 10% and 90% points. Its count includes its share of the bonds, so a formally empty shell has one too.", "Energies are from the valence-band top, and states are counted down to −17 eV. A shell may have gaps between its marks, so its centre is a mean and needn't be a level. Weight in a distant band can pull a mark far out, and the centre too.", "The shares of the highest filled and the lowest empty state are means over any states that are degenerate with them. Those within 0.3 eV can differ, since a flatter band nearby can outweigh that state.", "The rest of the states lies in shells that aren't named, such as most elements' outer s, or in no orbital, as between the atoms. Most metals' empty p shells aren't projected on, so their neighbours' counts and shares take in part of that weight.", "The d shell of Sm is wide enough to take in part of the neighbours' states, so its weight in the filled states can be too high.", "The remaining notes are on the crystal's structure and ground state.", "The measured crystal that matches it was made under high pressure, and may be only metastable at normal pressure.", "Sm is calculated as trivalent, with its 4f electrons held in the core, so their moment and levels are left out. Its PAW file is pslibrary's, regenerated with an added f projector that was set by agreement with VASP.", "Sm's empty 4f level may really lie below the conduction band, and narrow the gap.", "r²SCAN can choose the wrong magnetic order, or give one to a crystal that really has none."], "caution": "The crystal's structure or ground state is in some doubt; see the notes after the results.", "structure": {"cell": {"a": 7.668, "b": 3.749, "c": 13.037}, "sites": [["Sm", "4c", 0.0908, 0.25, 0.1712], ["Cr", "4c", 0.345, 0.25, 0.949], ["S", "4c", 0.1943, 0.25, 0.7894], ["S", "4c", 0.3394, 0.25, 0.5058], ["S", "4c", 0.4833, 0.25, 0.1113]], "relaxed_in": "r²SCAN", "starting_structure": "a calculated one from the Materials Project"}, "values": {"filled_shells": {"Sm 5d": {"electrons_per_atom": 1.8, "centre_eV": null, "lower_mark_eV": null, "upper_mark_eV": -1.8}, "Cr 3d": {"electrons_per_atom": 4.7, "centre_eV": -2.56, "lower_mark_eV": -5.7, "upper_mark_eV": -1.1}, "S 3p": {"electrons_per_atom": 4.7, "centre_eV": -3.28, "lower_mark_eV": -5.3, "upper_mark_eV": -1.3}}, "shares_within_0.3_eV_of_the_valence_band_top_percent": {"S 3p": 87, "Cr 3d": 6, "Sm 5d": 3, "the rest": 4}, "shares_within_0.3_eV_of_the_conduction_band_bottom_percent": {"Sm 5d": 52, "Cr 3d": 28, "S 3p": 10, "the rest": 11}, "shares_of_the_highest_filled_state_percent": {"S 3p": 91, "Sm 5d": 4, "Cr 3d": 1, "the rest": 4}, "shares_of_the_lowest_empty_state_percent": {"Sm 5d": 54, "Cr 3d": 27, "S 3p": 7, "the rest": 12}}, "ground_state": {"method": "r²SCAN", "program": "our DFT code", "energy_above_hull_meV_per_atom": 0, "magnetic_order_without_4f_moments": "antiferromagnetic"}, "notes_on_the_results": {"notes": ["Part of Sm 5d lies far down, among the s bands, which pull its lower mark down to −12.7 eV, and can pull its centre too, which comes out at −4.44 eV, so neither is given as a value.", "The remaining notes are on the crystal's structure and ground state.", "Against the structure on which the magnetic orders were first compared, the lowest one's relaxation strains the crystal by up to 1.6% and shifts atoms by up to 0.07 Å.", "Without a U, the gap in r²SCAN of a compound with moments on an open d shell can be several times too narrow."]}, "run_times": {"this_property": ["Our DFT code, r²SCAN single point with density of states (20 atoms, 96 k-points, 600-point k-mesh for the density of states, spin-polarised): 3.8 min on 16 vCPUs (AMD EPYC)."]}}